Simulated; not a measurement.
{"formula": "MnPd3", "space_group": "I4/mmm", "property": "magnetic ground state among collinear orders", "method": {"name": "r²SCAN", "program": "dft", "known_error": "On metals of V to Ni other than oxides and halides in our tests, it told rightly whether a magnet has a net moment or is an antiferromagnet in 82 of 96, made strong magnets' net moments 14% too large on average, and gave moments to 13 of 22 that have no magnetic order. Its competing phases and elements may have used any of our builds. Put on one zero, their energies agreed within 0.13 meV per atom in nine of ten, but about one magnetic run in fifty ended in another state."}, "notes": ["The moments are spins alone, and a site's is that within a sphere whose radius is about 0.4 of its atom's shortest bond.", "A label such as Pd1 counts that element's sites, in the structure's order.", "A crystal with this formula and space group has been made, but this one began from another, predicted structure, and needn't have the same arrangement of atoms.", "Plain r²SCAN's moments in the antiferromagnetic metals that we tested were about right where the measured ones are large, but 1 to 2 μB too high where those are about 2 μB or less. Plain r²SCAN also gives moments, small or large, to many metals that have no magnetic order."], "caution": "Some of these results are doubtful; see the notes after them.", "structure": {"cell": {"a": 3.909, "c": 7.81}, "sites": [["Mn", "2a", 0, 0, 0], ["Pd", "2b", 0, 0, 0.5], ["Pd", "4d", 0, 0.5, 0.25]], "relaxed_in": "r²SCAN", "starting_structure": "a calculated one from the Alexandria database"}, "values": {"magnetic_order": "antiferromagnetic", "kind_of_order_is_decided_in_this_method": true, "net_moment_μB_per_formula_unit": 0.0, "site_moments_μB": {"Mn": [4.22, -4.22], "Pd1": [0.06, -0.06]}, "list_of_orders": [{"order": "the ground state's order (spins opposed in none of the Mn–Mn pairs at 3.94 Å and all at 4.76 Å)", "energy_meV_per_magnetic_atom": -50}, {"order": "spins opposed in half of the Mn–Mn pairs at 3.94 Å and 3/4 at 4.76 Å", "energy_meV_per_magnetic_atom": -47}, {"order": "spins opposed in all of the Mn–Mn pairs at 3.94 Å and half at 4.76 Å", "energy_meV_per_magnetic_atom": -46}, {"order": "spins opposed in half of the Mn–Mn pairs at 3.94 Å and half at 4.76 Å", "energy_meV_per_magnetic_atom": -45}, {"order": "parallel spins", "energy_meV_per_magnetic_atom": 0}]}, "ground_state": {"method": "r²SCAN", "program": "dft", "energy_above_hull_meV_per_atom": 15}, "notes_on_the_results": {"notes": ["By their coarse meshes of k-points, the list's energies can be several meV off.", "The crystal lies 15 meV per atom above another structure of this formula, a measured one (COD 1523902) in space group I4/mmm too but with its atoms arranged differently.", "Spins are parallel out to 3.91 Å, and opposed in all of the Mn–Mn pairs at 4.78 Å and in none at 5.53 Å. The spins form alternating (001) layers, 3.9 Å apart.", "This is the lowest state found from five collinear starts. The list's distances and energies, per Mn, are from rougher runs with fewer k-points, on the structure relaxed from parallel spins. With the two compared states relaxed and with the full k-points, this state lies 51 meV per Mn below parallel spins."]}}